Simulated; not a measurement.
{"formula": "Ta6WFe5", "space_group": "Cmmm", "property": "magnetic ground state among collinear orders", "method": {"name": "r²SCAN", "program": "dft", "known_error": "On metals of V to Ni other than oxides and halides in our tests, it told rightly whether a magnet has a net moment or is an antiferromagnet in 82 of 96, made strong magnets' net moments 14% too large on average, and gave moments to 13 of 22 that have no magnetic order. Its competing phases and elements may have used any of our builds. Put on one zero, their energies agreed within 0.13 meV per atom in nine of ten, but about one magnetic run in fifty ended in another state."}, "notes": ["The moments are spins alone, and a site's is that within a sphere whose radius is about 0.4 of its atom's shortest bond.", "A label such as Ta1 counts that element's sites, in the structure's order.", "The values with spin–orbit coupling rest on a further run, with no atom moved and the spins started along c. All the others leave it out.", "The polarisation is averaged over about 0.1 eV.", "Moments that are too large can reverse the polarisation's sign, as they do in iron.", "r²SCAN puts the magnetic metals Cr, Fe and Co too low in energy beside many of their compounds, so one that has been made can seem unstable, most of all where that element is among its competing phases.", "In our tests r²SCAN made most magnetic metals' net moments too large, a few by over half. A weak moment can be several times too large, and even a large one may not be real."], "caution": "Some of these results are doubtful; see the notes after them.", "values": {"magnetic_order": "ferromagnetic", "kind_of_order_is_decided_in_this_method": true, "net_moment_μB_per_formula_unit": 4.44, "magnetisation_T": 0.29, "site_moments_μB": {"Ta1": -0.26, "Ta2": -0.3, "Fe1": 1.62, "Fe2": 1.61, "Fe3": 1.54}, "spin_polarisation_at_fermi_level_percent": 37, "with_spin_orbit": {"sizes_of_spin_moments_μB": {"Ta": 0.29, "Fe": 1.59}, "net_spin_moment_μB_per_formula_unit": 4.47}, "without_it_on_the_same_k_points": {"sizes_of_spin_moments_μB": {"Ta": 0.29, "Fe": 1.57}, "net_spin_moment_μB_per_formula_unit": 4.39}, "list_of_orders": [{"order": "parallel spins", "energy_meV_per_magnetic_atom": 0}, {"order": "spins opposed in none of the Fe2–Fe2 pairs at 3.06 Å, all of the Fe2–Fe3 pairs at 3.09 Å and none of the Fe1–Fe3 pairs at 4.36 Å", "energy_meV_per_magnetic_atom": 7.8}, {"order": "spins opposed in half of the Fe2–Fe2 pairs at 3.06 Å, none of the Fe2–Fe3 pairs at 3.09 Å and all of the Fe1–Fe3 pairs at 4.36 Å", "energy_meV_per_magnetic_atom": 12.4}, {"order": "spins opposed in all of the Fe2–Fe2 pairs at 3.06 Å, none of the Fe2–Fe3 pairs at 3.09 Å and all of the Fe1–Fe3 pairs at 4.36 Å", "energy_meV_per_magnetic_atom": 25}]}, "structure": {"cell": {"a": 4.383, "b": 13.113, "c": 6.187}, "sites": [["Ta", "4k", 0, 0, 0.2561], ["Ta", "8n", 0, 0.3309, 0.2526], ["W", "2b", 0.5, 0, 0], ["Fe", "2c", 0.5, 0, 0.5], ["Fe", "4i", 0, 0.1685, 0], ["Fe", "4j", 0, 0.1675, 0.5]], "relaxed_in": "r²SCAN", "starting_structure": "a calculated one from the Alexandria database"}, "ground_state": {"method": "r²SCAN", "program": "dft", "energy_above_hull_meV_per_atom": 68}, "notes_on_the_results": {"notes": ["By their coarse meshes of k-points, the list's energies can be several meV off.", "The opposed moments on Ta are too small to count in the order's name, and over 0.5 μB they would make it ferrimagnetic.", "This is the lowest state found from 34 collinear starts. The list's distances and energies, per Fe, are from rougher runs with fewer k-points, on the structure relaxed from parallel spins. With the two compared states relaxed and with the full k-points, the best other state lies 4.3 meV per Fe higher. The list leaves out further states, from +22 up."]}}